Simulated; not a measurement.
{"formula": "SrAgScTe3", "space_group": "Cmcm", "property": "Bader charges", "method": {"name": "r²SCAN+rVV10, with Bader's analysis of the density", "program": "our DFT code", "known_error": "In our tests on over 100 crystals, our DFT code's and VASP's mean charges of an element differed by 0.01 e in the median, and by about 0.3 e at most, in perchlorates, where our DFT code's match a calculation with all the electrons."}, "notes": ["Sites are numbered by element in the order of the structure's list, and are given only where an element's atoms differ by 0.05 e or more.", "A Bader charge is not an oxidation state: in a salt it's usually smaller, and in an alloy it also counts how the atoms share the space.", "Our own script averages the atoms' charges, and gives any maximum of the density on a bond between two like atoms of a non-metal or metalloid to those atoms.", "The values leave out spin–orbit coupling.", "The remaining notes are on the crystal's structure and ground state.", "r²SCAN+rVV10 puts Cu's and Ag's filled d levels too high, so such a compound's gap is typically 0.6 to 1.1 eV too narrow, and can close.", "With spin–orbit coupling a gap in r²SCAN+rVV10 is usually too narrow, so it needn't be nearer the real one than the gap without."], "caution": "The crystal's structure or ground state is in some doubt; see the notes after the results.", "structure": {"cell": {"a": 4.32, "b": 14.438, "c": 11.081}, "sites": [["Ag", "4c", 0, 0.4674, 0.25], ["Sr", "4c", 0, 0.7618, 0.25], ["Sc", "4a", 0, 0, 0], ["Te", "4c", 0, 0.0861, 0.25], ["Te", "8f", 0, 0.3611, 0.0456]], "relaxed_in": "r²SCAN+rVV10", "starting_structure": "a calculated one from the Open Quantum Materials Database"}, "values": {"mean_charges_e": {"Ag": -0.03, "Sr": 1.49, "Sc": 1.71, "Te": -1.06}, "charges_of_unlike_sites_e": {"Te1": -1.01, "Te2": -1.09}, "mean_basin_volumes_Å3": {"Ag": 21.2, "Sr": 20.4, "Sc": 12.3, "Te": 39.6}}, "ground_state": {"method": "r²SCAN+rVV10", "program": "our DFT code", "energy_above_hull_meV_per_atom": 36, "magnetic_order": "none"}, "notes_on_the_results": {"notes": ["The remaining notes are on the crystal's structure and ground state.", "The crystal's relaxation began in space group Pnma with 24 atoms in the primitive cell, and ended within 0.03 Å of the higher symmetry of space group Cmcm.", "The crystal lies 36 meV per atom above another structure of this formula, one from OQMD in space group Pnma."]}, "run_times": {"this_property": ["Our DFT code, r²SCAN+rVV10 single point with Bader charges (12 atoms, 120 k-points): 66 s on 4 vCPUs (Intel Xeon)."]}}